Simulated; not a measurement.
{"formula": "Na4TlCe3S8", "space_group": "R-3m", "property": "electric field gradients and quadrupole couplings", "method": {"name": "r²SCAN", "program": "dft", "known_error": "In our tests on 74 crystals, none a known magnet or with a U, 83 quadrupole couplings lay typically 10% from the measured ones, but small ones can be far off, and in four salts with nearly degenerate d orbitals Fe's Mössbauer splittings were mostly 1.6 to 3 times too large."}, "notes": ["The gradients are for atoms at rest. Vzz is the tensor's principal value of largest size. A coupling is the size of eQVzz/h, for the isotope's tabulated quadrupole moment Q (Stone, IAEA, INDC(NDS)-0833, 2021). A site's number counts its element's sites in the structure's order.", "Spin–orbit coupling is left out, which can move the gradients at and beside Tl and Ce. In our tests it moved some heavy elements' by next to nothing, and Bi's in Bi₂Se₃ by over half.", "We haven't compared a gradient at Tl with measurement, so the known error doesn't cover it.", "The remaining notes are on the crystal's structure and ground state.", "r²SCAN leaves the 4f electron of trivalent Ce at the Fermi level, which can make an insulator a metal. A partly filled 4f shell has several states in r²SCAN, and a calculation can end in one that is up to 0.1 eV per atom above the lowest.", "r²SCAN can give a metal moments that are too large, or that the real one lacks, and can choose the wrong order."], "caution": "Some of these results are doubtful; see the notes after them.", "values": {"sites": {"Na1": {"Vzz_1e21_V_per_m2": -0.23, "asymmetry": 0.01, "Vzz_axis": "along c", "isotope": "23Na", "quadrupole_coupling_size_MHz": 0.57, "highest_NQR_line_MHz": 0.285}, "Na2": {"Vzz_1e21_V_per_m2": 0.08, "asymmetry": 0.24, "Vzz_axis": "at right angles to c", "isotope": "23Na", "quadrupole_coupling_size_MHz": 0.192, "highest_NQR_line_MHz": 0.097}, "Tl": {"Vzz_1e21_V_per_m2": 3.02, "asymmetry": 0.0}, "Ce": {"Vzz_1e21_V_per_m2": null}, "S1": {"Vzz_1e21_V_per_m2": -0.06, "asymmetry": 0.06, "isotope": "33S", "quadrupole_coupling_size_MHz": 0.103, "highest_NQR_line_MHz": 0.052}, "S2": {"Vzz_1e21_V_per_m2": 5.28, "asymmetry": 0.03, "isotope": "33S", "quadrupole_coupling_size_MHz": 8.86, "highest_NQR_line_MHz": 4.43}}}, "structure": {"cell": {"a": 8.23, "c": 19.9}, "sites": [["Na", "3a", 0, 0, 0], ["Na", "9e", 0.5, 0, 0], ["Tl", "3b", 0, 0, 0.5], ["Ce", "9d", 0.5, 0, 0.5], ["S", "6c", 0, 0, 0.2448], ["S", "18h", 0.1629, 0.8371, 0.0884]], "relaxed_in": "r²SCAN", "starting_structure": "a calculated one from the Alexandria database"}, "ground_state": {"method": "r²SCAN", "program": "dft", "energy_above_hull_meV_per_atom": 37, "magnetic_order": "ferrimagnetic", "kind_of_order_is_decided_in_this_method": false}, "notes_on_the_results": {"notes": ["In 10²¹ V/m², Vzz comes out as +4.25 (asymmetry 0.27) at Ce. That isn't given as a value, since the f shell may be partly filled, and this calculation can't be relied on for which of its orbitals are filled.", "At Tl, S1 and S2, a coarser mesh of k-points may change the gradient by up to a quarter, or by 0.04 × 10²¹ V/m² where it is small.", "The gradients are those of the magnetic state, whose order, uneven filling of the orbitals or slight distortion can give a site a gradient or an asymmetry that the structure's symmetry forbids. Where it makes a site's atoms differ, the largest is given. Vzz runs from +4.10 to +4.25 at Ce. An NQR line leaves out the hyperfine field of that order, which would split it.", "The remaining notes are on the crystal's structure and ground state.", "The magnetic order is undecided, since the lowest states are too close to rank with confidence.", "The magnetic order is in doubt, since the runs that ranked the orders may have filled the orbitals differently.", "The ground state's Fermi level lies about 0.3 eV below a gap of about 0.5 eV, with 2 holes between them for every 16 atoms."]}, "run_times": {"this_property": ["r²SCAN single point with electric field gradients, 2 runs (16 atoms, spin-polarised): 4.4 min (6×6×6 k-mesh) and 9.2 min (8×8×8 k-mesh) on 16 vCPUs (Intel Xeon)."]}}